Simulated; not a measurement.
{"series": "Loss of X from Co(CO)4X as a radical, in the gas", "what_changes": "the ligand X", "about": "These values are gathered from the members' own records, and the series may have further members that aren't given here. A pair of members is compared in the methods that have both. The methods disagree on it if two put it in opposite orders, each by more than any stated margin, and it's otherwise too close to tell if one is within that margin. Signs are counted likewise. A percentage is null where the mean size is within the margin. Agreement between methods doesn't show that they're right.", "quantities": [{"quantity": "the reaction's enthalpy at 298 K, in kJ/mol", "methods_and_checks": ["Single points, in Gaussian bases, on PBE0-D3(BJ) structures, with shared vibrational and spin–orbit terms. CCSD(T) is in a triple-zeta basis, with MP2's correction to quadruple zeta. A member may never have been made. The check that follows covers only the members that are marked as within it. On 30 measured transition metals' bond enthalpies (nearly all to F, Cl or methyl, and none of them to Zr or Hf), ωB97M-V is off by a mean of 18 kJ/mol (4.8%), and passes the marks that were set beforehand."], "members": [{"member": "CoH(CO)4 (X = H)", "note": "ωB97M-V's reaction energy is 26 kJ/mol below CCSD(T)'s 293 (both electronic), so the main value is unsure. CCSD(T) is unsure for CoH(CO)4, whose T1 diagnostic is 0.046. Its own record has more doubts.", "ωB97M-V": 249.6, "PBE0-D3(BJ)": 243.3, "r²SCAN-D4": 265.3, "ωB97M(2)": 312.1, "CCSD(T)": 275.1}, {"member": "CoMe(CO)4 (X = Me)", "note": "It's within the check. ωB97M-V's reaction energy is 25 kJ/mol below CCSD(T)'s 204 (both electronic), so the main value is unsure. CCSD(T) is unsure for CoMe(CO)4, whose T1 diagnostic is 0.047. Its own record has more doubts.", "ωB97M-V": 161.4, "PBE0-D3(BJ)": 157.7, "r²SCAN-D4": 165.7, "ωB97M(2)": 231.1, "CCSD(T)": 186.7}, {"member": "CoEt(CO)4 (X = Et)", "note": "It's within the check. ωB97M-V's reaction energy is 34 kJ/mol below CCSD(T)'s 197 (both electronic), so the main value is unsure. CCSD(T) is unsure for CoEt(CO)4, whose T1 diagnostic is 0.047. Its own record has more doubts.", "ωB97M-V": 146.9, "PBE0-D3(BJ)": 142.6, "r²SCAN-D4": 154.2, "ωB97M(2)": 229.0, "CCSD(T)": 180.7}, {"member": "Co(CF3)(CO)4 (X = CF3, trifluoromethyl)", "note": "It's within the check. The reaction energy by ωB97M(2) lies 43 kJ/mol outside the range of ωB97M-V, PBE0-D3(BJ) and r²SCAN-D4. Either side may be wrong, as where one determinant describes a species badly. CCSD(T) is unsure for Co(CF3)(CO)4, whose T1 diagnostic is 0.040.", "ωB97M-V": 213.1, "PBE0-D3(BJ)": 186.1, "r²SCAN-D4": 203.3, "ωB97M(2)": 256.3, "CCSD(T)": 229.2}, {"member": "Co(SiH3)(CO)4 (X = SiH3, silyl)", "note": "The reaction energy by ωB97M(2) lies 92 kJ/mol outside the range of ωB97M-V, PBE0-D3(BJ) and r²SCAN-D4. Either side may be wrong, as where one determinant describes a species badly. CCSD(T) is unsure for Co(SiH3)(CO)4, whose T1 diagnostic is 0.048.", "ωB97M-V": 228.6, "PBE0-D3(BJ)": 226.8, "r²SCAN-D4": 242.7, "ωB97M(2)": 334.2, "CCSD(T)": 250.9}, {"member": "Co(SiCl3)(CO)4 (X = SiCl3, trichlorosilyl)", "note": "The reaction energy by ωB97M(2) lies 97 kJ/mol outside the range of ωB97M-V, PBE0-D3(BJ) and r²SCAN-D4. Either side may be wrong, as where one determinant describes a species badly. CCSD(T) is unsure for Co(SiCl3)(CO)4, whose T1 diagnostic is 0.043.", "ωB97M-V": 248.2, "PBE0-D3(BJ)": 237.7, "r²SCAN-D4": 248.1, "ωB97M(2)": 344.8, "CCSD(T)": 270.4}, {"member": "CoCl(CO)4 (X = Cl)", "note": "It's within the check. In ωB97M-V the triplet of CoCl(CO)4 is only 16 kJ/mol higher, which is too little to be sure of its spin. CCSD(T) is unsure for CoCl(CO)4, whose T1 diagnostic is 0.044.", "ωB97M-V": 246.9, "PBE0-D3(BJ)": 236.6, "r²SCAN-D4": 245.4, "ωB97M(2)": 251.8, "CCSD(T)": 246.5}, {"member": "CoI(CO)4 (X = I)", "note": "It's within the check. ωB97M-V's reaction energy is 28 kJ/mol below CCSD(T)'s 201 (both electronic), so the main value is unsure. CCSD(T) is unsure for CoI(CO)4, whose T1 diagnostic is 0.046. Its own record has more doubts.", "ωB97M-V": 139.1, "PBE0-D3(BJ)": 150.1, "r²SCAN-D4": 158.5, "ωB97M(2)": 194.2, "CCSD(T)": 166.9}], "agreement": {"margin": 4.0, "all methods": {"on_each_member's_sign": {"agree": 8, "disagree": 0}, "on_each_pair's_order": {"agree": 20, "disagree": 5, "too_close_to_tell": 3}}, "PBE0-D3(BJ) against ωB97M-V": {"on_each_member's_sign": {"agree": 8, "disagree": 0}, "on_each_pair's_order": {"agree": 24, "disagree": 1, "too_close_to_tell": 3}, "mean_difference": -6.61, "mean_absolute_difference_as_percent_of_the_mean_size": 4.6, "mean_absolute_difference_in_changes_between_members_as_percent_of_their_mean_size": 21.3}, "r²SCAN-D4 against ωB97M-V": {"on_each_member's_sign": {"agree": 8, "disagree": 0}, "on_each_pair's_order": {"agree": 23, "disagree": 1, "too_close_to_tell": 4}, "mean_difference": 6.18, "mean_absolute_difference_as_percent_of_the_mean_size": 4.4, "mean_absolute_difference_in_changes_between_members_as_percent_of_their_mean_size": 21.6}, "ωB97M(2) against ωB97M-V": {"on_each_member's_sign": {"agree": 8, "disagree": 0}, "on_each_pair's_order": {"agree": 21, "disagree": 3, "too_close_to_tell": 4}, "mean_difference": 65.0, "mean_absolute_difference_as_percent_of_the_mean_size": 31.8, "mean_absolute_difference_in_changes_between_members_as_percent_of_their_mean_size": 68.3}, "CCSD(T) against ωB97M-V": {"on_each_member's_sign": {"agree": 8, "disagree": 0}, "on_each_pair's_order": {"agree": 24, "disagree": 1, "too_close_to_tell": 3}, "mean_difference": 21.6, "mean_absolute_difference_as_percent_of_the_mean_size": 10.6, "mean_absolute_difference_in_changes_between_members_as_percent_of_their_mean_size": 20.0}}}, {"quantity": "the length of the bond that breaks, in Å", "methods_and_checks": ["Relaxed in PBE0-D3(BJ), in the DFT code. On 33 measured gas-phase bond lengths, PBE0-D3(BJ) is off by a mean of 0.009 Å (0.5%), and passes the marks that were set beforehand."], "members": [{"member": "CoH(CO)4 (X = H)", "PBE0-D3(BJ)": 1.468}, {"member": "CoMe(CO)4 (X = Me)", "PBE0-D3(BJ)": 2.048}, {"member": "CoEt(CO)4 (X = Et)", "PBE0-D3(BJ)": 2.073}, {"member": "Co(CF3)(CO)4 (X = CF3, trifluoromethyl)", "PBE0-D3(BJ)": 1.972}, {"member": "Co(SiH3)(CO)4 (X = SiH3, silyl)", "PBE0-D3(BJ)": 2.325}, {"member": "Co(SiCl3)(CO)4 (X = SiCl3, trichlorosilyl)", "PBE0-D3(BJ)": 2.268}, {"member": "CoCl(CO)4 (X = Cl)", "PBE0-D3(BJ)": 2.244}, {"member": "CoI(CO)4 (X = I)", "PBE0-D3(BJ)": 2.583}]}]}